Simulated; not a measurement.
{"formula": "HfFe8Al3", "space_group": "P3m1", "property": "plasma frequency and Fermi velocity", "method": {"name": "r²SCAN", "program": "The DFT code and BoltzTraP2 26.3.1", "known_error": "In our tests on 28 metals, its plasma frequencies missed the measured ones by 13% in the median and were mostly too high, most of all in the magnets Fe and FeSn, at 1.7 and 2.6 times the measured."}, "notes": ["BoltzTraP2 interpolated the bands from 553 irreducible k-points. The sums over the Fermi surface are at 300 K, without spin–orbit coupling. The plasma frequency is Drude's, unscreened. All electrons are taken to have one mean free path λ, which isn't calculated. Correlations that make electrons heavier are left out.", "These are the figures of the magnetic order that is given, and can change much with that order.", "The remaining notes are on the crystal's structure and ground state.", "r²SCAN puts the magnetic metals Cr, Fe and Co too low in energy beside many of their compounds, so one that has been made can seem unstable, most of all where that element is among its competing phases.", "r²SCAN can give a metal moments that are too large, or that the real one lacks, and can choose the wrong order."], "values": {"plasma_frequency_eV": 1.82, "rms_fermi_velocity_1e5_m_per_s": 1.87, "resistivity_times_mean_free_path_1e-16_ohm_m2": 30.9, "lowest_plasma_frequency_eV": 1.24, "highest_plasma_frequency_eV": 2.05, "resistivity_times_mean_free_path_along_best_axis_1e-16_ohm_m2": 25.1, "resistivity_times_mean_free_path_along_worst_axis_1e-16_ohm_m2": 57.6}, "structure": {"cell": {"a": 4.846, "c": 7.76}, "sites": [["Hf", "1a", 0, 0, 0], ["Fe", "1b", "1/3", "2/3", 0.0662], ["Fe", "1b", "1/3", "2/3", 0.5629], ["Fe", "3d", 0.1641, 0.8359, 0.3212], ["Fe", "3d", 0.5043, 0.4957, 0.8115], ["Al", "1a", 0, 0, 0.6219], ["Al", "1c", "2/3", "1/3", 0.1384], ["Al", "1c", "2/3", "1/3", 0.5027]], "relaxed_in": "r²SCAN", "starting_structure": "a calculated one from the Alexandria database"}, "ground_state": {"method": "r²SCAN", "program": "dft", "energy_above_hull_meV_per_atom": 116, "magnetic_order": "antiferromagnetic"}, "notes_on_the_results": {"notes": ["The plasma frequency is 2.05 eV in the ab plane and 1.24 along c, with a root mean square of 1.82. On their own k-mesh, these sums have 0.48 states per eV and atom at the Fermi level.", "The resistivity times λ is 25.1 × 10⁻¹⁶ Ω m² in the ab plane and 57.6 along c, with a harmonic mean of 30.9."]}, "run_times": {"this_property": ["r²SCAN single point with band energies, 11 runs (24 atoms, 400 k-points, spin-polarised): from 55 s (bands at 36 k-points) to 3.6 min (bands at 160 k-points) on 16 vCPUs, summing to 27 min.", "BoltzTraP2, band interpolation and Boltzmann transport, 4 runs (24 atoms, 22 bands): from 4 s (36 irreducible k-points) to 9 s (553 irreducible k-points) on 4 vCPUs (AMD EPYC), summing to 21 s.", "Together these used 7.2 vCPU-hours."]}}